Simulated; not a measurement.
{"formula": "PtBi2", "space_group": "Pnnm", "property": "relaxed structure and formation energy", "method": {"name": "r²SCAN+rVV10", "program": "dft"}, "notes": ["A learned potential took the relaxation's first steps, and DFT finished it. No distortion of lower symmetry was looked for, except any that an order of spins or orbitals brings, so the crystal may be unstable against one.", "The values with spin–orbit coupling rest on a further run, with no atom moved. All the others leave it out. In our tests on four compounds of Pb, formation energies lay 0.12 eV per atom below measured enthalpies on average without the coupling, and 0.03 below with it.", "The hull is built from a list of measured and predicted phases of these elements, in the same method. Most of those were relaxed by a learned potential and then loosely by DFT, which in a few left the potential's cell as it was.", "In our tests the cohesive energies of 22 transition metals missed by 0.4 eV per atom on average, and a compound carries its elements' errors in proportion.", "Without spin–orbit coupling, which lowers free atoms of Tl, Pb, Bi and Po, the cohesive energy is too high.", "The states at the Fermi level are averaged over about 0.1 eV.", "The formation energy is relative to fcc Pt and rhombohedral Bi."], "structure": {"cell": {"a": 5.607, "b": 6.782, "c": 4.174}, "sites": [["Pt", "2a", 0, 0, 0], ["Bi", "4g", 0.2173, 0.3639, 0]], "relaxed_in": "r²SCAN+rVV10", "before_relaxation": {"source": "a calculated one from the Alexandria database", "space_group": "Pnnm", "cell": {"a": 5.634, "b": 6.883, "c": 4.263}, "sites": [["Pt", "2a", 0, 0, 0], ["Bi", "4g", 0.2196, 0.3633, 0]]}}, "values": {"formation_energy_eV_per_atom": -0.271, "energy_above_hull_meV_per_atom": 0, "cohesive_energy_eV_per_atom": 4.01, "band_gap_eV": 0.0, "states_at_fermi_level_per_eV_per_atom": 0.42, "unenhanced_sommerfeld_coefficient_mJ_per_K2_per_mol_of_atoms": 0.99, "density_g_per_cm3": 12.83, "volume_Å3_per_atom": 26.46, "magnetic_order": "none", "formation_energy_with_spin_orbit_eV_per_atom": -0.196, "band_gap_with_spin_orbit_eV": 0.0, "states_at_fermi_level_with_spin_orbit_per_eV_per_atom": 0.42, "dimensions_of_bonding": 3, "is_polar": false, "nearest_neighbours_Å": {"Pt–Bi": 2.75}, "neighbours": {"Pt": "6 Bi (2 at 2.75 and 4 at 2.78 Å) [octahedron, angles 83 to 97°]", "Bi": "3 Pt (1 at 2.75 and 2 at 2.78 Å) and 1 Bi at 3.06 Å"}, "lowest_mixture_of_other_formulas": [{"formula": "Pt2Bi5", "space_group": "C2/c", "share_of_atoms": 0.667, "formation_energy_eV_per_atom": -0.182, "structure_is_from": "Alexandria"}, {"formula": "Pt3Bi4", "space_group": "C2/m", "share_of_atoms": 0.333, "formation_energy_eV_per_atom": -0.245, "structure_is_from": "Alexandria"}], "energy_above_that_mixture_meV_per_atom": -67}, "measured": ["Measured on Bi2Pt (Pa-3): Sommerfeld coefficient 0.667 mJ/(K² mol of atoms) (by relaxation calorimetry, on a single crystal).", "Measured on Bi2Pt (Pa-3): band gap 0 eV (a metal, no gap).", "Measured on PtBi2 (β, Pa-3): band gap 0 eV (a metal, no gap).", "Measured on PtBi2 (pyrite, Pa-3): density 13.526 g/cm³ (298 K).", "Measured on Bi2Pt (Pa-3): volume 25.08 Å³/atom (diffraction).", "Measured on Bi2Pt (Pa-3): volume 25.09 Å³/atom (diffraction)."], "notes_on_the_results": {"notes": ["Another structure of this formula, one from the Materials Project in space group Pbca, lies 4 meV per atom below the crystal, which counts as a tie, and its volume is about 2% smaller.", "The relaxed crystal is itself among the listed phases, one from Alexandria.", "No lower state came from starting with parallel spins."], "on_the_method": {"known_error": "On compounds with a large volume per atom in our tests, it missed measured formation enthalpies by 0.06 eV per atom and volumes by 1.7% on average. Its competing phases and elements may have used any of our builds. Put on one zero, their energies agreed within 0.13 meV per atom in nine of ten, but about one magnetic run in fifty ended in another state."}}, "run_times": {"relaxation_and_ground_state": ["The learned potential PET-MAD, first guess at the structure, which DFT may not use (6 atoms): 14 s on 4 vCPUs (Intel Xeon).", "r²SCAN+rVV10 single point, 5 runs (6 atoms): from 8 s (60 k-points, spin-polarised) to 13 s (588 k-points) on 4 vCPUs, summing to 49 s.", "r²SCAN+rVV10 relaxation (6 atoms, 240 k-points, 6 steps): 9 s on 16 vCPUs (AMD EPYC).", "r²SCAN+rVV10 single point with band energies (6 atoms, 280 k-points, bands at 246 k-points): 8 s on 16 vCPUs (AMD EPYC).", "r²SCAN+rVV10 single point with density of states (6 atoms, 175 k-points, 1,400-point k-mesh for the density of states): 8 s on 16 vCPUs (AMD EPYC).", "r²SCAN+rVV10+SOC single point with density of states (6 atoms, 175 k-points, 1,400-point k-mesh for the density of states): 28 s on 16 vCPUs (AMD EPYC).", "Together these used 18 vCPU-minutes."]}}